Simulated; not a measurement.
{"film": "amorphous InGaZnO₄ of low density (4.75 g/cm³)", "defect": "an oxygen vacancy", "method": "Plane-wave PAW DFT in VASP 6.6.1, with the potentials In_d, Ga_d_GW, Zn, O and H, at 450 eV, in a periodic amorphous cell of about 72 metal atoms, made self-consistent at the one k-point (¼, ¼, ¼). Each run begins with a rough one in PBEsol, which in a charged cell gives a BRMIX warning, as it starts from neutral atoms. Every run is a single point at a structure that r²SCAN relaxed in our DFT code, in a cell that a learned potential had quenched. A defect's structure is a minimum from a search about one site. It needn't be the lowest there, nor its charge the stable one. The cell has one defect for about 100 O, and a uniform background cancels any charge. Its O are matched to the perfect film's by the least movement, which also names any vacant site, and a distance from the defect is from the nearest of that site and its H. r²SCAN and LAK are meta-GGAs, and HSE06 is a screened hybrid. A quadrupole coupling, as NMR sees it, is C_Q = eQV_zz/h, where V_zz is the largest principal value in size of the electric field gradient at the nucleus, with the atoms at rest and no spin. η is that tensor's asymmetry, from 0 to 1, and near 1 the sign of C_Q means little. Q is 2.85783 for ²H, −25.58 for ¹⁷O, 772 for ¹¹⁵In, 107 for ⁷¹Ga and 122 for ⁶⁷Zn, in mb (Pyykkö, Mol. Phys. 116, 1328, 2018), the last good to 8%. The cores are frozen, so their polarisation is left out. The atoms described are any H, any hydroxyl's O, the nearest metal to any H on metal and, where electrons are trapped, the nearby metal or pair of metals whose spheres gain most s electrons in r²SCAN. Beside an H, those must also match the metals that hold the electrons in our DFT code. If that leaves no O or no metal, the most changed one is added, which is that within 4 Å whose 1s level the defect moves most, up or down. In, Ga and Zn count as bonded to O within 2.65, 2.35 and 2.5 Å, and to H within 2.45, 2.2 and 2.25, and H to O within 1.3.", "film's_making": "The film is modelled by 8 cubic, periodic and stoichiometric cells of 168 atoms, with no surface and no hydrogen of their own. A learned potential cooled each from a melt, at 10 K/ps from 1,900 to 700 K, in a swollen box that it then released, which left it less dense, with wider voids. r²SCAN relaxed the cells to zero pressure, though a cube keeps a shear stress of about 1 GPa, and aged them: it put a vacancy (neutral, and +2) or a proton at each O, or a hydride beside each metal atom, relaxed, undid that and relaxed again, and kept any form that was over 0.04 eV lower with no O–O or metal–metal bond. A wider search can still find lower ones. A sputtered or ALD film isn't made so, and its structure may differ.", "known_errors": "Against PySCF's r²SCAN with all electrons in 11 small molecules, the gradients at In, Ga and Zn were on average 10 to 12% too small with the usual potentials, and 2 to 4% with semicore ones, which free the next s and p shells. With either they were about 4% too small at O, and 3% too large at H. In four cells of amorphous InGaZnO₄, semicore potentials raised In's by 10%, Ga's by 9% and Zn's by 4%. No value here is corrected for that. In five defects' cells with the usual potentials, a cutoff of 600 eV or four k-points moved an element's in r²SCAN by under 1% on average. No larger cell was tried, and no second code has repeated a film.", "lab_check": "Against seven measured couplings of Zn, Ga and O in crystalline oxides and hydroxides, r²SCAN's median miss was 20%, which misses our bar of 15%, LAK's 20% and HSE06's 18%. r²SCAN's were 20 to 26% too small at three Ga, 43% at the one Zn, and up to 17% too large at three O. With semicore potentials, which we tried afterwards, its median miss was 18%. We found none at In or H, or in a film.", "series": "Quadrupole couplings: oxygen vacancies in amorphous InGaZnO₄ of low density (4.75 g/cm³)", "cell": {"name": "cell 1, site 149", "atoms_with_no_defect": "In24 Ga24 Zn24 O96", "side_Å": 13.92, "film's_density_g/cm³": 4.75}, "charge": "0", "metals_about_the_vacant_site_in_the_perfect_film": "In2Zn", "atoms_within_4_Å_of_the_defect_or_described_below,_by_their_numbers_in_this_cell,_xyz_in_Å": "the vacant site: 0.00 0.00 0.00; In 1: 0.38 -0.61 -1.64; Zn 51: 0.64 1.90 -1.02; In 17: -1.67 -1.85 0.19; O 113: -2.78 -0.33 -0.90; O 152: -0.25 -2.66 -1.23; O 133: -2.45 -0.79 1.80; Ga 39: -2.17 1.19 -2.17; O 145: -1.32 -0.31 -3.06; O 125: -0.17 -3.07 1.59; O 147: -0.01 3.46 -0.32; O 81: 2.09 1.78 -2.19; In 6: -3.35 0.91 0.82; O 84: -2.58 2.37 -0.70; O 111: 1.95 -1.08 -2.92", "about_this_form": ["The perfect film here is a lower form of the cell, to which the search for this defect led.", "The film doesn't go back once this defect is undone, so its changes include a lasting rearrangement."], "nuclei": [{"nucleus": "¹⁷O of atom 152", "is": "the most changed O within 4 Å", "neighbours_(and_how_many_O_each_metal_has)": "Zn at 2.05 Å (4 O), In at 2.17 Å (5 O), In at 2.19 Å (3 O), In at 2.30 Å (6 O)", "from_the_defect_Å": 2.94, "in_the_perfect_film": "Zn at 2.05 Å (5 O), In at 2.18 Å (5 O), In at 2.21 Å (6 O), In at 2.31 Å (6 O)", "moved_from_there_Å": 0.16, "in_the_perfect_film_in_r²SCAN": {"C_Q_MHz": 1.81, "η": 0.46}, "C_Q_MHz": {"r²SCAN": -2.64, "LAK": -2.5, "HSE06": -2.76}, "η": {"r²SCAN": 0.44, "LAK": 0.41, "HSE06": 0.46}}, {"nucleus": "¹¹⁵In of atom 1", "is": "a metal with a share of the trapped electrons", "neighbours": "O at 2.08, 2.19 and 2.24 Å; nearest metal Zn at 2.59 Å", "from_the_defect_Å": 1.79, "in_the_perfect_film": "O at 2.02, 2.06, 2.18, 2.19 and 2.24 Å; nearest metal Zn at 2.86 Å", "moved_from_there_Å": 0.3, "s_electrons_gained_in_r²SCAN": 0.19, "in_the_perfect_film_in_r²SCAN": {"C_Q_MHz": -299, "η": 0.53}, "C_Q_MHz": {"r²SCAN": -337, "LAK": -343, "HSE06": -362}, "η": {"r²SCAN": 0.66, "LAK": 0.63, "HSE06": 0.63}}, {"nucleus": "⁶⁷Zn of atom 51", "is": "a metal with a share of the trapped electrons", "neighbours": "O at 1.83 and 1.87 Å; nearest metal In at 2.59 Å", "from_the_defect_Å": 2.25, "in_the_perfect_film": "O at 1.89, 1.89, 2.15 and 2.18 Å; nearest metal In at 2.86 Å", "moved_from_there_Å": 0.75, "s_electrons_gained_in_r²SCAN": 0.07, "in_the_perfect_film_in_r²SCAN": {"C_Q_MHz": -40.5, "η": 0.84}, "C_Q_MHz": {"r²SCAN": 43.8, "LAK": 44.4, "HSE06": 45.5}, "η": {"r²SCAN": 0.92, "LAK": 0.89, "HSE06": 0.93}}], "other_atoms_within_4_Å": {"columns": "the atom (and its neighbours), its distance from the defect in Å, C_Q in MHz in the perfect film in r²SCAN, the same here in r²SCAN, LAK and HSE06, and η here in r²SCAN", "rows": ["In 17 (5 O, was 6 O) 2.50 198 237 232 250 0.64", "O 113 (In2GaZn) 2.94 3.52 3.16 2.82 3.37 0.12", "O 133 (In3) 3.14 5.74 5.61 5.07 5.88 0.54", "Ga 39 (5 O) 3.29 7.5 12.2 12.4 12.7 0.83", "O 145 (InGaZn2) 3.35 2.63 2.14 2.09 2.17 0.86", "O 125 (In3Zn) 3.46 -3.60 3.45 3.14 3.63 0.85", "O 147 (InZn2, was In2Zn2) 3.48 2.87 5.03 4.72 5.23 0.21", "O 81 (In2Zn, was In3Zn) 3.51 5.13 3.89 3.47 4.00 0.57", "In 6 (5 O) 3.56 309 353 343 374 0.20", "O 84 (In3Ga, was In2GaZn) 3.57 -1.65 2.47 2.42 2.52 0.33", "O 111 (In2Ga) 3.67 5.04 5.09 4.58 5.38 0.51"]}, "run_times": ["r²SCAN ground state, with core levels and field gradients, in VASP, 2 runs (167 to 168 atoms): 678 to 1,046 s each on 16 vCPUs (AMD EPYC, Intel Xeon).", "LAK ground state, with core levels and field gradients, in VASP (167 atoms): 586 s on 16 vCPUs (AMD EPYC).", "HSE06 ground state, with core levels and field gradients, in VASP (167 atoms): 3,794 s on 16 vCPUs (Intel Xeon)."]}